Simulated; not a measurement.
{"formula": "CuCd2InS4", "space_group": "I-42m", "property": "second-order optical susceptibility", "method": {"name": "r²SCAN perturbation theory to third order, for the electrons at low frequency with the ions held", "program": "The DFT code, with our own scripts for the figures over directions", "known_error": "The error of these figures isn't known, since our tests against measurement counted no such run."}, "notes": ["The response has local fields but no excitons, and keeps r²SCAN's own gap, which is about 0.6 eV on its k-mesh, though a mesh can miss the band edges.", "Copper's filled 3d levels lie too high in r²SCAN, which often makes the gap far too narrow, so the electrons' response may be several times too large.", "A direction in square brackets is a lattice vector's.", "The remaining notes are on the crystal's structure and ground state.", "r²SCAN puts Cu's and Ag's filled d levels too high, so such a compound's gap is typically 0.6 to 1.1 eV too narrow, and can close."], "caution": "Some of these results are doubtful; see the notes after them.", "values": {"powder_d_pm_per_V": null, "largest_d_with_pump_and_harmonic_polarised_alike_pm_per_V": null}, "structure": {"cell": {"a": 5.68, "c": 11.516}, "sites": [["Cu", "2a", 0, 0, 0], ["Cd", "4d", 0, 0.5, 0.25], ["In", "2b", 0, 0, 0.5], ["S", "8i", 0.2372, 0.2372, 0.1152]], "relaxed_in": "r²SCAN", "starting_structure": "a calculated one, made by putting other elements into a structure from the Materials Project or the Crystallography Open Database and relaxing it with the learned potential PET-OMat"}, "ground_state": {"method": "r²SCAN", "program": "dft", "energy_above_hull_meV_per_atom": 11, "magnetic_order": "none"}, "notes_on_the_results": {"notes": ["This run failed a check, so its figures are only in these notes, as calculated, and aren't given as values. In r²SCAN the least direct gap is only 0.60 eV, which is too small for us to rely on a response of third order.", "d = χ⁽²⁾/2 in pm/V, with x, y and z along a, b and c: d₁₄ = +3.27, and symmetry gives the rest.", "Kurtz and Perry's root mean square over orientations, as for a powder, is 2.76 pm/V. With the pump and its harmonic polarised alike, d reaches 3.77 pm/V, along [221].", "The electrons' refractive index at low frequency is 2.695 for light polarised across c and 2.645 along it. Miller's ratio, the powder's d over the cube of the mean susceptibility of 6.18, is 0.012 pm/V."]}, "run_times": {"this_property": ["r²SCAN DFPT Raman tensors and χ⁽²⁾ with their ground state (8 atoms, 4×4×4 k-mesh, 8×8×8 k-mesh for the density and further k-points of its own for the field's response): 3.0 min on 16 vCPUs (AMD EPYC)."]}}